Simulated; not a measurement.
{"formula": "Ti2MoGe2", "space_group": "P4/mbm", "property": "orbital make-up of the electronic states", "method": {"name": "r²SCAN, with Löwdin's projections of the states", "program": "our DFT code", "known_error": "In our tests on 61 crystals, our DFT code and VASP agreed within 0.05 eV on a centre and 1 point on a share nine times in ten, but another choice of orbitals often changes a share by 10 to 60% of itself, and typically moves a centre by 0.1 eV, or by 0.3 for an early metal's d and 0.7 for a metal's p."}, "notes": ["Our DFT code projects the states on free atoms' orbitals, made orthogonal by Löwdin's method, and our own script averages over energy, so counts and shares are approximate.", "A shell's centre is the mean energy of the middle 80% of its filled states, over all its element's atoms, and its marks are the means around their 10% and 90% points. Its count includes its share of the bonds, so a formally empty shell has one too.", "Energies are from the Fermi level, and states are counted down to −17 eV. A shell may have gaps between its marks, so its centre is a mean and needn't be a level. Weight in a distant band can pull a mark far out, and the centre too.", "Densities of states are of both spins, and are converged to about 5%, except beside narrow peaks and in dips. Those at the Fermi level are averaged over about 0.1 eV, so beside a steep edge they take in its tail.", "The rest of the states lies in shells that aren't named, such as most elements' outer s, or in no orbital, as between the atoms. Most metals' empty p shells aren't projected on, so their neighbours' counts and shares take in part of that weight."], "structure": {"cell": {"a": 6.64, "c": 3.528}, "sites": [["Ti", "4g", 0.1708, 0.6708, 0], ["Mo", "2b", 0, 0, 0.5], ["Ge", "4h", 0.3674, 0.8674, 0.5]], "relaxed_in": "r²SCAN", "starting_structure": "a calculated one from the Open Quantum Materials Database"}, "values": {"filled_shells": {"Ti 3d": {"electrons_per_atom": 2.9, "centre_eV": -2.13, "lower_mark_eV": -5.5, "upper_mark_eV": -0.6}, "Mo 4d": {"electrons_per_atom": 5.4, "centre_eV": -2.15, "lower_mark_eV": -5.0, "upper_mark_eV": -0.7}, "Ge 4s": {"electrons_per_atom": 1.3, "centre_eV": -9.75, "lower_mark_eV": -11.6, "upper_mark_eV": -6.2}, "Ge 4p": {"electrons_per_atom": 3.0, "centre_eV": -3.79, "lower_mark_eV": -6.9, "upper_mark_eV": -1.8}}, "states_at_the_fermi_level_per_eV_per_atom": 0.32, "mean_states_per_eV_per_atom_in_ranges_from_the_fermi_level": {"−1.5 to 0 eV": 0.58, "−0.3 to 0 eV": 0.32, "0 to 0.3 eV": 0.48, "0 to 1.5 eV": 0.76}, "shares_at_the_fermi_level_percent": {"Ti 3d": 55, "Mo 4d": 33, "Ge 4p": 8, "Ge 4s": 1, "the rest": 3}, "states_at_the_fermi_level_per_eV_per_atom_of_its_element": {"Ti 3d": 0.44, "Mo 4d": 0.53, "Ge 4s": 0.004, "Ge 4p": 0.066}}, "ground_state": {"method": "r²SCAN", "program": "our DFT code", "energy_above_hull_meV_per_atom": 0, "magnetic_order": "none"}, "notes_on_the_results": {"notes": ["Within 1.5 eV of the Fermi level the density of states, per eV and atom and averaged over about 0.1 eV, is highest (1.12) at the upper end of that range. Within 1.5 eV of the Fermi level it is lowest (0.28) at −0.05 eV."]}, "run_times": {"this_property": ["Our DFT code, r²SCAN single point with density of states (10 atoms, 360 k-points, 1,900-point k-mesh for the density of states): 19 s on 16 vCPUs (AMD EPYC)."]}}